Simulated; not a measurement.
{"formula": "Ti2Pd3Ag", "space_group": "P4mm", "property": "electric field gradients and quadrupole couplings", "method": {"name": "r²SCAN", "program": "our DFT code", "known_error": "In our tests on 74 crystals, 83 quadrupole couplings of various elements lay typically 10% from the measured ones, and within 25% four times in five, though small ones can be far off."}, "notes": ["The gradients are for atoms at rest. Vzz is the tensor's principal value of largest size. A coupling is the size of eQVzz/h, for the isotope's tabulated quadrupole moment Q (Stone, IAEA, INDC(NDS)-0833, 2021). A site's number counts its element's sites in the structure's order."], "caution": "Some of these results are doubtful; see the notes after them.", "values": {"sites": {"Ti1": {"Vzz_1e21_V_per_m2": 0.58, "asymmetry": 0.0, "Vzz_axis": "along c (towards a neighbouring Pd)", "isotope": "49Ti", "quadrupole_coupling_size_MHz": 3.45, "highest_NQR_line_MHz": 0.74}, "Ti2": {"Vzz_1e21_V_per_m2": 1.58, "asymmetry": 0.0, "Vzz_axis": "along c (along its bonds to Ag and Pd)", "isotope": "49Ti", "quadrupole_coupling_size_MHz": 9.43, "highest_NQR_line_MHz": 2.02}, "Pd1": {"Vzz_1e21_V_per_m2": -8.15, "asymmetry": 0.0, "isotope": "105Pd", "quadrupole_coupling_size_MHz": 130, "highest_NQR_line_MHz": 39.0}, "Pd2": {"Vzz_1e21_V_per_m2": -8.55, "asymmetry": 0.0, "isotope": "105Pd", "quadrupole_coupling_size_MHz": 137, "highest_NQR_line_MHz": 41.0}, "Pd3": {"Vzz_1e21_V_per_m2": -8.6, "asymmetry": 0.0, "isotope": "105Pd", "quadrupole_coupling_size_MHz": 137, "highest_NQR_line_MHz": 41.2}, "Ag": {"Vzz_1e21_V_per_m2": -5.25, "asymmetry": 0.0}}}, "structure": {"cell": {"a": 3.298, "c": 8.615}, "sites": [["Ti", "1a", 0, 0, 0], ["Ti", "1b", 0.5, 0.5, 0.5228], ["Pd", "1a", 0, 0, 0.3609], ["Pd", "1a", 0, 0, 0.6777], ["Pd", "1b", 0.5, 0.5, 0.8608], ["Ag", "1b", 0.5, 0.5, 0.183]], "relaxed_in": "r²SCAN", "starting_structure": "a guess, made by putting other elements into a known structure and scaling its cell"}, "ground_state": {"method": "r²SCAN", "program": "our DFT code", "energy_above_hull_meV_per_atom": 1, "magnetic_order": "none"}, "notes_on_the_results": {"notes": ["The gradient at Pd1, Pd2 and Pd3 is what is left of large parts that cancel. In our repeats of gradients over 0.3 × 10²¹ V/m² that passed our other checks, our DFT code's and VASP's sizes differed by over a quarter at 3 of 36 sites of Pd and 12 of 55 of Pt.", "At Pd1, Pd2, Pd3 and Ag, a coarser mesh of k-points may change the gradient by up to a quarter, or by 0.04 × 10²¹ V/m² where it is small."]}, "run_times": {"this_property": ["Our DFT code, r²SCAN single point with electric field gradients (6 atoms, 4,332 k-points): 23 s on 16 vCPUs (AMD EPYC).", "Our DFT code, r²SCAN single point with electric field gradients (6 atoms, 1,960 k-points): 38 s on 4 vCPUs (AMD EPYC).", "Together these used 8.7 vCPU-minutes."]}}